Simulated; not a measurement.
{"title": "On bare CaO(100), one Ca atom takes 1 hfac", "sort": "removal by an acid", "process": "A model of a step in thermal atomic layer etching. Materials and reagents are varied systematically, so this pair needn't be a known or workable etch.", "surface": "bare CaO(100). The reacting atom is one of the top Ca atoms, chosen for its low coordination. It starts with 5 O as neighbours.", "notation": "Each energy is that of its equation's right side less the left, so it's negative where energy is released. What isn't in square brackets is a gas. hfac is hexafluoroacetylacetonate.", "series": [{"series": "On oxides, a metal atom takes 1 hfac", "what_changes": "the surface", "here": "bare CaO(100)"}, {"series": "On the (100) face of a rock-salt oxide, a metal atom takes 1 hfac", "what_changes": "the compound", "here": "CaO"}, {"series": "On bare CaO(100), one Ca atom takes 1 of an anionic ligand", "what_changes": "the ligand", "here": "hfac"}, {"series": "On bare CaO(100), one Ca atom takes one hfac after another", "what_changes": "their number", "here": 1}], "method": {"slab": "The slab was cut from the crystal, at r²SCAN+rVV10's lattice, as a stoichiometric and nonpolar one whose ending the learned potential PET-MAD chose. Both its sides were relaxed in r²SCAN+rVV10 before its lowest atoms were held. For this record DFT relaxed all but the 24 held atoms of the slab's 96 (Ca₄₈O₄₈), in a periodic cell of 12.19 by 12.19 Å at 67° (1.37 nm²) that is 27.5 Å high.", "dft": "Plane-wave PAW DFT in our DFT code, with a cutoff of 570 eV (around which the plane waves fade out), the Γ point alone, Gaussian smearing of 0.02 eV and a dipole correction. Each gas is one molecule in a box, at the same cutoff. Structures were converged on r²SCAN+rVV10's own forces, to 0.03 eV/Å unless a doubt says otherwise, by our optimiser, in which a learned potential only chooses the next point. Each energy is then a single point with a search for lower electronic states, magnetic ones included. The values in HSE06-D3(BJ), rev-vdW-DF2, RPBE and ωB97M-V are such single points on r²SCAN+rVV10's structures, and not those methods' own minima or saddles. RPBE has no dispersion term, so can put a state that dispersion binds, as it does a large adsorbed molecule, far too high.", "search": "Each changed surface was searched with the potential PET-MAD-S 1.6, learned from r²SCAN without spin, with D3(BJ) added, in 432 relaxations from random starts, short hot dynamics, ligands placed anew, hops of anions and hops of protons. Only forms in which every ligand is whole and bonded to the reacting atom, and no other metal atom has moved by over 1.6 Å, were counted. Those counts include a deeper search, from new starts and with more moves of anions, for the surface with 1 hfac on its Ca atom and 1 H on its O atoms. Molecules' shapes and spins were searched with the learned potential OrbMol-v2. DFT relaxed the lowest one or few of each, and its own lowest is given. A lower form may exist."}, "known_errors": ["This sort missed our check against whether acetylacetone etches oxide powders continuously, a little or not at all, which tests only an order. Over 9 cases, the energy of an atom's whole removal from one flat face in r²SCAN+rVV10 put 7 of 20 like pairs (35%) in the measured order, where the mark was 75% and chance gives 50%. So these energies alone don't tell which oxides an acid etches. No other acid was tested. Split afterwards, 4 of 6 pairs of one valence were right, but only 3 of the other 14. The likely reason is that these energies lack the entropy of the gas that is used up, and so favour a metal that takes more ligands.", "A search with twice the effort and another seed led DFT to a form of one of the changed surfaces over 0.1 eV lower in 11 of 46 repeated cases (by up to 1.33 eV). Those repeats were made without any deeper search. On halides, slabs with 1.5 to 2.1 times the atoms changed 12 cases' energies by 0.076 eV on average (2.1% of their mean size), and by at most 0.22. VASP, on the same structures and where it found the same total moments, changed 26 cases' energies by 0.035 eV on average (1.3% of their mean size), and by at most 0.18. A finer k-mesh changed 24 cases' energies by 0.007 eV on average (0.2% of their mean size), and by at most 0.08.", "With two or more ligands on the atom, one search alone can miss a far lower form. ", "Molecules and crystals passed our check of the changes between like cases, against measured or tabulated enthalpies, which include the vibrations that these energies lack. r²SCAN+rVV10's mean errors, with their shares of the enthalpies' mean size, were 0.17 eV (5%) for 19 sublimations of halides, 0.10 eV (9%) for 13 gaseous dimers and adducts, 0.31 eV (33%) for 9 gas reactions that each exchange two to four F for Cl (half of it from InF₃ alone) and 0.33 eV (35%) for 4 reactions that form gaseous acetylacetonates. In the first two groups its values mostly lie above the enthalpies. On r²SCAN+rVV10's structures the four shares were 4, 8, 50 and 52% in HSE06-D3(BJ); 11, 10, 39 and 46% in rev-vdW-DF2; 43, 42, 41 and 53% in RPBE; 4, 5, 35 and 24% in ωB97M-V.", "Energies are electronic ones, extrapolated to no smearing, with no zero-point, thermal or entropy terms and no spin–orbit coupling. They hold for this slab and coverage, and the slab's size wasn't varied for this case.", "These are differences between minima. No barrier was calculated, nor any decomposition of the ligands, and each gas is the one written molecule, though some would condense or form larger ones."], "values": [{"quantity": "energy to take up the last ligand from its acid", "definition": "[the starting surface] + Hhfac → [the surface with 1 hfac on its Ca atom and 1 H on its O atoms]", "eV": {"r²SCAN+rVV10": -3.15, "HSE06-D3(BJ)": -3.07, "rev-vdW-DF2": -2.68, "RPBE": -1.4, "ωB97M-V": -3.14}, "agreement": "The 4 methods with dispersion agree on the sign, and span 0.47 eV, or 15% of r²SCAN+rVV10's value. RPBE, without dispersion, has the same sign as r²SCAN+rVV10."}], "states": {"about": "All of these are r²SCAN+rVV10's, unless a key names another method. An atom's number is its place in the cell, and a bonded neighbour is any atom within about 1.3 times the sum of the covalent radii. A slab's gap and edges are those of the whole thin slab at its k-points, surface states and underside included, so they aren't the material's own. The dipole is the whole cell's, and is positive where its positive end is on top. Numbers differ from state to state. Positions are those of the reacting atom, its ligands and their bonded neighbours, or of the atoms around a vacancy, with the vacuum along +z.", "each": [{"state": "the starting surface", "formula": "Ca₄₈O₄₈", "bonded_neighbours_Å": {"Ca41": "O55 2.35, O77 2.39, O81 2.39, O76 2.39, O79 2.39"}, "bonds_that_tie_it_to_the_surface_Å": {"Ca41": [2.35, 2.39, 2.39, 2.39, 2.39]}, "bader_charges_e": {"Ca41": 1.54}, "gap_eV": {"r²SCAN+rVV10": 3.33, "HSE06-D3(BJ)": 4.01}, "band_edges_from_the_vacuum_eV": {"r²SCAN+rVV10": {"highest_filled": -4.25, "lowest_empty": -0.92}, "HSE06-D3(BJ)": {"highest_filled": -4.85, "lowest_empty": -0.83}}, "dipole_e_Å": 0.01, "positions_Å": "Ca41 8.44 5.63 13.12; O55 8.44 5.63 10.77; O76 10.78 5.16 13.09; O77 8.91 7.97 13.09; O79 7.97 3.28 13.09; O81 6.09 6.09 13.09"}, {"state": "the surface with 1 hfac on its Ca atom and 1 H on its O atoms", "formula": "Ca₄₈C₅H₂O₅₀F₆", "other_starts_relaxed_by_dft_lie_higher_by_eV": [0.4, 0.4], "bonded_neighbours_Å": {"Ca41": "O77 2.30, O81 2.40, O76 2.41, O55 2.42, O110 2.49, O79 2.50", "H97": "O79 0.97"}, "bonds_that_tie_it_to_the_surface_Å": {"Ca41": [2.3, 2.4, 2.41, 2.42, 2.5]}, "ligands'_bonds_to_metal_atoms_Å": ["hfac: O98–Ca43 2.49, F101–Ca48 2.75, C104–Ca42 2.84, F107–Ca38 2.75, O110–Ca41 2.49"], "rise_from_its_starting_place_Å": 0.09, "bader_charges_e": {"Ca41": 1.56, "O98": -1.23, "O110": -1.23, "sum over the ligands": -1.0}, "gap_eV": {"r²SCAN+rVV10": 1.97, "HSE06-D3(BJ)": 2.98}, "band_edges_from_the_vacuum_eV": {"r²SCAN+rVV10": {"highest_filled": -5.06, "lowest_empty": -3.1}, "HSE06-D3(BJ)": {"highest_filled": -5.7, "lowest_empty": -2.72}}, "dipole_e_Å": -0.59, "positions_Å": "Ca37 9.38 -1.88 13.15; Ca38 13.13 4.70 13.14; Ca40 11.26 7.50 13.15; Ca41 8.46 5.73 13.21; Ca42 10.44 2.79 13.06; Ca43 7.48 0.83 13.21; Ca48 12.19 -0.01 13.14; O55 8.43 5.61 10.79; O76 10.79 5.13 13.05; O77 8.90 7.99 13.09; O79 7.94 3.29 13.11; O81 6.09 6.09 13.09; H97 7.99 3.28 14.08; O98 8.18 1.71 15.43; C99 9.38 1.72 15.75; C100 10.00 0.36 16.16; F101 11.28 0.20 15.73; F102 9.29 -0.69 15.70; F103 10.04 0.25 17.49; C104 10.25 2.83 15.89; C105 9.87 4.18 15.75; C106 10.97 5.20 16.16; F107 12.21 4.85 15.73; F108 11.04 5.28 17.50; F109 10.71 6.43 15.70; O110 8.77 4.65 15.43; H111 11.26 2.62 16.20"}, {"state": "Hhfac", "formula": "C₅H₂O₂F₆", "bonded_neighbours_Å": {"H1": "O14 1.01"}, "bader_charges_e": {"H1": 0.65, "O14": -1.16}}]}, "run_times": ["r²SCAN+rVV10 relaxation in our DFT code, with the learned potential PET-MAD choosing the steps, 5 runs (96 to 111 atoms): 33 to 283 s each on 16 vCPUs (AMD EPYC, Intel Xeon).", "r²SCAN+rVV10 single point in our DFT code, with a search for lower electronic states, 5 runs (96 to 111 atoms): 51 to 173 s each on 16 vCPUs (AMD EPYC, AMD EPYC 9755, Intel Xeon, Intel Xeon 6975P-C).", "search for low forms with the learned potential PET-MAD and D3(BJ), 4 runs (97 to 111 atoms): 1,175 to 1,830 s each on 16 vCPUs (AMD EPYC, Intel Xeon).", "search for low forms with the learned potential PET-MAD and D3(BJ) (96 atoms): 1,881 s on 32 vCPUs (AMD EPYC).", "rev-vdW-DF2 single point in our DFT code, with a search for lower electronic states, 2 runs (96 to 111 atoms): 46 to 69 s each on 16 vCPUs (AMD EPYC).", "RPBE single point in our DFT code, with a search for lower electronic states, 2 runs (96 to 111 atoms): 28 to 85 s each on 16 vCPUs (AMD EPYC, Intel Xeon).", "HSE06-D3(BJ) single point in our DFT code, with a search for lower electronic states (96 atoms): 23 s on one H200.", "ωB97M-V single point in our DFT code, with a search for lower electronic states (96 atoms): 26 s on one H200.", "HSE06-D3(BJ) single point in our DFT code, with a search for lower electronic states (111 atoms): 16 s on one H100.", "ωB97M-V single point in our DFT code, with a search for lower electronic states (111 atoms): 44 s on one H100.", "search for a molecule's low forms with the learned potential OrbMol-v2 (15 atoms): 82 s on 8 vCPUs (AMD EPYC).", "r²SCAN+rVV10 relaxation of a molecule in our DFT code, with the learned potential OrbMol-v2 choosing the steps (15 atoms): 27 s on 16 vCPUs (AMD EPYC).", "r²SCAN+rVV10 single point of a molecule in our DFT code, with a search for lower electronic states (15 atoms): 29 s on 16 vCPUs (AMD EPYC).", "rev-vdW-DF2 single point of a molecule in our DFT code, with a search for lower electronic states (15 atoms): 20 s on 16 vCPUs (AMD EPYC).", "RPBE single point of a molecule in our DFT code, with a search for lower electronic states (15 atoms): 13 s on 16 vCPUs (AMD EPYC).", "HSE06-D3(BJ) single point of a molecule in our DFT code, with a search for lower electronic states (15 atoms): 19 s on one H200.", "ωB97M-V single point of a molecule in our DFT code, with a search for lower electronic states (15 atoms): 22 s on one H200."]}